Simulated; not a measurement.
{"formula": "Na2In2GeS6", "space_group": "Cc", "property": "relaxed structure and ground state", "method": {"name": "r²SCAN0", "program": "dft", "in_general": "The crystal is relaxed with density functional theory in a plane-wave PAW code, using r²SCAN0, a hybrid of r²SCAN with a quarter of exact exchange, with spin. DFT starts from a learned potential's guess (PET-MAD or PET-OMat) where that lies near the starting structure, and from the starting structure too where the guess goes far. A few collinear magnetic orders are tried wherever a moment survives, and the relaxation keeps the starting symmetry unless such an order lowers it. All this is at 0 K, for perfectly ordered crystals, without zero-point energy, spin–orbit coupling, a Hubbard U or long-range dispersion forces. Here r²SCAN relaxes each crystal first and searches its magnetic orders. r²SCAN0 then relaxes it again on a coarser k-mesh, and its energy is corrected to the usual mesh by the change that r²SCAN shows between the two. In HSE06, where we tested it, that leaves an error of about 2 meV per atom in an insulator, and up to 20 in a metal. Where both functionals give a crystal no moments and a gap of over 0.15 eV, and r²SCAN shows that the coarser mesh displaces its structure, that is corrected in the same way.", "caveats": ["r²SCAN0 is meant for wide gaps. In our tests, those that it put under 5 eV were 0.8 eV too wide on average."]}, "structure": {"cell": {"a": 12.124, "b": 7.906, "c": 12.351, "beta": 108.62}, "sites": [["Na", "4a", 0, 0.0724, 0], ["Na", "4a", 0.2219, 0.2908, 0.6754], ["In", "4a", 0.0434, 0.4173, 0.3164], ["In", "4a", 0.3617, 0.0582, 0.0127], ["Ge", "4a", 0.2969, 0.2197, 0.257], ["S", "4a", 0.0232, 0.2791, 0.4855], ["S", "4a", 0.2223, -0.0016, 0.8187], ["S", "4a", 0.2231, 0.2373, 0.0709], ["S", "4a", 0.2531, 0.4514, 0.3361], ["S", "4a", 0.4226, 0.1957, 0.6314], ["S", "4a", 0.488, 0.2217, 0.3082]], "relaxed_in": "r²SCAN0", "starting_structure": "a measured one from the Crystallography Open Database", "before_relaxation": {"space_group": "Cc", "cell": {"a": 12.165, "b": 7.821, "c": 12.236, "beta": 108.66}, "sites": [["Na", "4a", 0, 0.0716, 0], ["Na", "4a", 0.2191, 0.316, 0.6571], ["In", "4a", 0.0347, 0.4207, 0.3075], ["In", "4a", 0.3517, 0.0651, 0.0025], ["Ge", "4a", 0.2895, 0.2224, 0.2519], ["S", "4a", 0.0154, 0.2778, 0.4767], ["S", "4a", 0.2127, 0.0024, 0.807], ["S", "4a", 0.2176, 0.2513, 0.0634], ["S", "4a", 0.2451, 0.4546, 0.3344], ["S", "4a", 0.4148, 0.1922, 0.6213], ["S", "4a", 0.4804, 0.2276, 0.3013]]}}, "values": {"volume_Å3_per_atom": 25.5, "density_g_per_cm3": 3.2, "formation_energy_eV_per_atom": -0.983, "band_gap_eV": 4.45, "least_direct_gap_eV": 4.45, "magnetic_order": "none"}, "measured": ["Measured at an unlisted temperature: a = 12.165 Å, b = 7.821 Å, c = 12.236 Å and β = 108.66° (Yohannan and Vidyasagar, Journal of Solid State Chemistry, 2016; COD 1561503). The relaxed volume is 1.7% larger. In the measured cell, the relaxed fractional coordinates put every atom within 0.25 Å of its measured place."], "notes_on_the_results": {"notes": ["Relaxed Na₂In₂GeS₆: space group Cc, 22 atoms in the primitive cell, 25.50 Å³ per atom, 3.20 g/cm³", "Neighbours: Na1 has 5 S at 2.80 to 3.04 Å [distorted NaS₅ trigonal bipyramid]. Na2 has 4 S (1 at 2.76, 2 at 2.78 and 1 at 2.91 Å) [NaS₄, with angles of 94 to 121°]. In1 and In2 have 4 S at 2.44 to 2.50 Å [InS₄ tetrahedron, angles 94 to 116°]. Ge has 4 S (2 at 2.19, 1 at 2.20 and 1 at 2.22 Å) [GeS₄ tetrahedron, angles 104 to 115°]. S1 and S5 have 2 In at 2.44 to 2.46 Å (101 to 104° apart) and 2 Na at 2.76 to 2.80 Å. S2, S3 and S6 have 1 Ge at 2.19 to 2.20 Å, 1 In at 2.47 to 2.50 Å (Ge–S–In 100 to 105°) and 1 Na at 2.84 to 2.91 Å. S4 has 1 Ge at 2.22 Å, 1 In at 2.49 Å and 2 Na at 2.78 and 3.04 Å. The shortest In–Ge distance is 3.59 Å, Na–Ge 3.61 Å, In–In 3.77 Å and Na–In 3.93 Å.", "DFT ends in this structure both from the starting structure and from a learned potential's guess. Those two relaxations were in r²SCAN, from whose result r²SCAN0 went on.", "Formation energy: −0.983 eV per atom, from bcc Na (space group Im-3m), tetragonal In (space group I4/mmm), Ge (space group Fd-3m) and orthorhombic S₈ (space group Fddd).", "Magnetism: no moments.", "r²SCAN had relaxed the crystal to 25.74 Å³ per atom.", "Band gap (r²SCAN0): 4.45 eV, direct, at Γ. On this structure r²SCAN's gap is 2.89 eV, and direct. r²SCAN0 is meant for wide gaps. In our tests, those that it put under 5 eV were 0.8 eV too wide on average."]}, "run_times": {"this_calculation": ["The learned potential PET-MAD, first guess at the structure, which DFT may not use (22 atoms): 15 s on 4 vCPUs (AMD EPYC).", "r²SCAN single point, 4 runs (22 atoms): from 10 s (75 k-points) to 13 s (24 k-points, spin-polarised) on 16 vCPUs, summing to 46 s.", "r²SCAN single point (22 atoms, 15 k-points): 17 s on 4 vCPUs (AMD EPYC).", "r²SCAN relaxation, 2 runs (22 atoms): 12 s (24 k-points, 5 steps) and 13 s (15 k-points, 8 steps) on 16 vCPUs.", "r²SCAN0 relaxation (22 atoms, 15 k-points, 6 steps): 2.0 min on 16 vCPUs (Intel Xeon).", "r²SCAN single point with band energies (22 atoms, 24 k-points, bands at 50 k-points): 61 s on 16 vCPUs (AMD EPYC).", "r²SCAN single point with band energies (22 atoms, 24 k-points, bands at 5 k-points): 20 s on 4 vCPUs (AMD EPYC).", "r²SCAN0 single point (22 atoms, 24 k-points): 32 s on 32 vCPUs (AMD EPYC).", "Together these used 89 vCPU-minutes."]}}